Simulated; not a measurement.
{"formula": "K4TlNp3Se8", "space_group": "R-3m", "property": "Bader charges", "method": {"name": "r²SCAN+rVV10, with Bader's analysis of the density", "program": "our DFT code", "known_error": "In our tests on over 100 crystals, our DFT code's and VASP's mean charges of an element differed by 0.01 e in the median, and by about 0.3 e at most, in perchlorates, where our DFT code's match a calculation with all the electrons."}, "notes": ["Sites are numbered by element in the order of the structure's list, and are given only where an element's atoms differ by 0.05 e or more.", "A Bader charge is not an oxidation state: in a salt it's usually smaller, and in an alloy it also counts how the atoms share the space.", "Our own script averages the atoms' charges, and gives any maximum of the density on a bond between two like atoms of a non-metal or metalloid to those atoms.", "Electrons between the atoms, as in an electride, count as an atom's unless the density has a maximum there.", "The values leave out spin–orbit coupling.", "The remaining notes are on the crystal's structure and ground state.", "A partly filled 5f shell has several states in r²SCAN, and a calculation can end in one that is up to 0.1 eV per atom above the lowest, with another gap and another ranking of the magnetic orders.", "The ground state's moments on neptunium are the spins alone, without the orbital moments that spin–orbit coupling brings. The real moments on neptunium, and their order, may be quite different, or they may vanish.", "r²SCAN+rVV10 can give a metal moments that are too large, or that the real one lacks, and can choose the wrong order."], "caution": "The crystal's structure or ground state is in some doubt; see the notes after the results.", "values": {"mean_charges_e": {"K": 0.8, "Tl": 0.59, "Np": 1.85, "Se": -1.17}, "charges_of_unlike_sites_e": {"Se1": -1.24, "Se2": -1.14}, "mean_basin_volumes_Å3": {"K": 21.7, "Tl": 26.4, "Np": 21.9, "Se": 38.0}}, "structure": {"cell": {"a": 8.633, "c": 22.458}, "sites": [["K", "3a", 0, 0, 0], ["K", "9e", 0.5, 0, 0], ["Tl", "3b", 0, 0, 0.5], ["Np", "9d", 0.5, 0, 0.5], ["Se", "6c", 0, 0, 0.2368], ["Se", "18h", 0.1583, 0.8417, 0.097]], "relaxed_in": "r²SCAN+rVV10", "starting_structure": "a calculated one from the Alexandria database"}, "ground_state": {"method": "r²SCAN+rVV10", "program": "our DFT code", "energy_above_hull_meV_per_atom": 23, "magnetic_order": "antiferromagnetic", "kind_of_order_is_decided_in_this_method": false}, "notes_on_the_results": {"notes": ["The remaining notes are on the crystal's structure and ground state.", "The magnetic order is undecided, since the states that were compared may fill their orbitals differently.", "The ground state's Fermi level lies about 0.4 eV below a gap of about 0.8 eV, with 4 holes between them for every 32 atoms. r²SCAN puts the filled 5f levels of neptunium too high and the empty ones too low, which can close a gap.", "Spin–orbit coupling takes the ground state's density of states at the Fermi level from 0.29 to 0.46 per eV per atom."]}, "run_times": {"this_property": ["Our DFT code, r²SCAN+rVV10 single point with Bader charges (32 atoms, 256 k-points, spin-polarised): 12 min on 16 vCPUs (Intel Xeon)."]}}